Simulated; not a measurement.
{"formula": "La4N2Se3", "space_group": "C2/c", "property": "point defect", "of": {"defect": "N vacancy"}, "method": {"name": "DD-RSH-CAM supercell at one k-point, with the atoms held where r²SCAN+rVV10 left them after a search in PBEsol, and corrected for its size", "program": "VASP 6.6.1, with our DFT code for the band gap and the permittivities, and pydefect 0.10.1 for the correction", "known_error": "Seven anion vacancies' levels were 0.2 eV from measured ones on average."}, "notes": ["Charges from +3 to −1 were calculated, in a supercell of 54 atoms whose images lie 10.3 Å apart. There, at one mean-value k-point, away from Γ, VASP relaxed twelve defect structures with PBEsol, and then, with r²SCAN+rVV10, the best at each charge that the defect held. A relaxation stops, often at its first step in the second functional, once it is predicted to gain under 4 meV more in the first or 8 meV in the second, and that gain is counted. One that runs out of steps may have up to 50 meV left. The size correction (after Kumagai and Oba) uses a static permittivity of 15 to 23 by axis.", "The remaining notes are on the crystal's structure and ground state.", "The gap in r²SCAN+rVV10 is typically 20 to 30% too narrow, by our tests."], "caution": "Some of these results are doubtful; see the notes after them.", "structure": {"cell": {"a": 13.347, "b": 10.342, "c": 6.57, "beta": 89.96}, "sites": [["La", "8f", 0.1255, 0.1816, 0.0295], ["La", "8f", 0.1647, 0.422, 0.5741], ["N", "8f", 0.2058, 0.3745, 0.9164], ["Se", "4e", 0, 0.4031, 0.25], ["Se", "8f", 0.1162, 0.1308, 0.5356]], "relaxed_in": "r²SCAN+rVV10", "starting_structure": "a calculated one from the Materials Project"}, "values": {"stable_charges": null, "transition_levels": null}, "ground_state": {"method": "r²SCAN+rVV10", "program": "our DFT code", "energy_above_hull_meV_per_atom": 0, "magnetic_order": "none"}, "notes_on_the_results": {"notes": ["VASP then ran DD-RSH-CAM on five of the defect's structures and on the perfect cell, with the atoms held. Those are the states that were stable in r²SCAN or might become so, and the hybrid hasn't tested any other charge. The valence-band top is the perfect cell's highest level, moved by r²SCAN's step from its k-point to the true top, and the gap of 2.6 eV is DD-RSH-CAM's by our DFT code. DD-RSH-CAM's share of exact exchange falls from 100% at short range to 15% at long range, which is the inverse of the crystal's electronic permittivity, and is half way between at 0.4 Å.", "Its levels in DD-RSH-CAM aren't settled, since at a charge of 0 a carrier has a wide orbital, which in so small a cell gains up to 0.2 eV too much by exchange with itself.", "Counting from the valence-band top, the study from r²SCAN+rVV10's energies, in HSE06's gap of 2.4 eV, has (+3/+2) at 1.07 eV; (+2/+1) at 2.09 eV; (+1/0) not settled. That puts (+3/+2) 1.32 eV and (+2/+1) 0.30 eV below HSE06's conduction-band bottom.", "These further numbers aren't settled. By DD-RSH-CAM's own states, at +3, +2, +1, 0 and −1, (+3/+2) lies 1.29 eV below the conduction-band bottom, (+2/+1) lies 0.36 eV below the conduction-band bottom and (+1/0) lies 0.06 eV below the conduction-band bottom. The energy of so spread an electron depends on the cell. At its one k-point, the perfect crystal's lowest empty level lies 0.43 eV above the conduction-band bottom, and the electron gains up to 0.24 eV by exchange with itself.", "Another form of this crystal is 2 meV per atom lower, so this one may be unstable to a distortion that this supercell can't hold."]}, "run_times": {"this_property": ["Our DFT code, r²SCAN DFPT permittivity and Born charges with their ground state (18 atoms, 32 k-points, further k-points of its own for the field's response): 44 s on 16 vCPUs (AMD EPYC).", "Our DFT code, RPA@r²SCAN dielectric matrix at one q-point with its ground state (18 atoms, 2 k-points, 1,892 empty bands, 150 eV screening cutoff): 58 s on 16 vCPUs (AMD EPYC).", "Our DFT code, DD-RSH-CAM single point (18 atoms, 36 k-points): 3.5 min on 32 vCPUs (AMD EPYC).", "Our DFT code, DD-RSH-CAM's screened stand-in single point with band energies (18 atoms, 36 k-points, bands at 5 k-points): 4.2 min on 32 vCPUs (AMD EPYC).", "Our DFT code, r²SCAN single point (18 atoms, 24 k-points): 17 s on 4 vCPUs (AMD EPYC).", "Our DFT code, r²SCAN single point (18 atoms, 90 k-points): 15 s on 16 vCPUs (AMD EPYC).", "Our DFT code, r²SCAN single point with band energies, 3 runs (18 atoms, 24 k-points): from 12 s (bands at 63 k-points) to 19 s (bands at 66 k-points) on 16 vCPUs, summing to 46 s.", "Our DFT code, r²SCAN single point with band energies (18 atoms, 24 k-points, bands at 15 k-points): 21 s on 4 vCPUs (AMD EPYC).", "Our DFT code, HSE06 single point with band energies (18 atoms, 36 k-points, bands at 5 k-points): 4.5 min on 32 vCPUs (AMD EPYC).", "Our DFT code, r²SCAN single point with band energies (18 atoms, 50 k-points, bands at 4 k-points): 31 s on 4 vCPUs (AMD EPYC).", "Our DFT code, r²SCAN DFPT Γ-point phonons, permittivity and Born charges with their ground state (18 atoms, 32 k-points, further k-points of its own for the field's response): 83 s on 16 vCPUs (AMD EPYC).", "pydefect, finite-size charge corrections, 18 runs: 2 to 4 s each on 4 vCPUs (AMD EPYC), summing to 45 s.", "Its runs, timed or not, include those on the perfect crystal, and the semilocal search for the defect's structures."]}}